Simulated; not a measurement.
{"formula": "KAgMgCl6", "space_group": "C2", "property": "refractive index and optical absorption", "method": {"name": "r²SCAN+rVV10 by independent particles, moved to HSE06's gap, without excitons, local fields, phonons or spin–orbit coupling", "program": "dft", "known_error": "In our tests on 54 crystals with direct gaps over 1.2 eV, it missed the refractive index measured below the gap by 3% on average, while Abbe numbers were about a quarter too high, and absorption near the edge was often only half the measured."}, "notes": ["Coordinates of k are in the reciprocal axes of the conventional cell."], "caution": "Some of these results are doubtful; see the notes after them.", "values": {"refractive_index_at_long_wavelengths": 2.19, "electronic_permittivity": 4.94, "refractive_index_at_589_nm": 0.95, "refractive_index_at_589_nm_by_polarisation": {"along b": 0.49, "at 40° from c": 0.79, "at 34° from a": 1.57}, "birefringence_at_long_wavelengths": 0.927, "birefringence_at_589_nm": 1.082, "abbe_number": null, "onset_of_direct_absorption_at_1_per_μm_eV": 1.3, "onset_above_band_gap_eV": 0.07, "onset_of_direct_absorption_at_10_per_μm_eV": 1.42, "direct_absorption_at_589_nm_per_μm": 32, "efficiency_of_an_ideal_solar_cell_0.5_μm_thick_by_direct_absorption_percent": 27.5}, "structure": {"cell": {"a": 6.871, "b": 10.385, "c": 6.87, "beta": 95.68}, "sites": [["K", "2a", 0, 0, 0], ["Ag", "2b", 0, 0.3158, 0.5], ["Mg", "2b", 0, 0.6714, 0.5], ["Cl", "4c", 0.1289, 0.481, 0.7057], ["Cl", "4c", 0.1767, 0.7928, 0.7505], ["Cl", "4c", 0.1877, 0.1606, 0.6842]], "relaxed_in": "r²SCAN+rVV10", "starting_structure": "a calculated one from the Alexandria database"}, "ground_state": {"method": "r²SCAN+rVV10", "program": "dft", "energy_above_hull_meV_per_atom": 84, "magnetic_order": "none"}, "notes_on_the_results": {"notes": ["Every transition is moved up by 0.70 eV, which makes the least direct gap 1.30 eV, as in HSE06. The band gap in HSE06 is 1.23 eV, and without phonons nothing is absorbed between the two.", "The transition across r²SCAN+rVV10's least direct gap, at a point near k = (0, 0.53, 0.5), is weak: its Kane energy 2|p|²/m is 0.03 eV, as a mean over polarisations. No transition at that point up to 3.0 eV higher has a mean Kane energy of 1 eV.", "The polarisations' onsets lie close together: their spread, from where one reaches 1 per μm to where all do, is 0.05 eV.", "Up to 8 eV, the mean ε₂, smoothed by 0.1 eV, has 7 peaks, of which the lowest in energy and the most prominent are 2.3 at 1.4 eV, 11 at 1.9 eV, 3.3 at 3.0 eV and 3.2 at 4.1 eV.", "Light of 589 nm lies above the direct gap, so the index there is the real part of a complex one, which we haven't tested and which can change fast with the wavelength. The mean index doesn't rise from 656 nm to 486, where it is 2.86 and 1.60, so it has no Abbe number.", "The mean indices, the absorption, its onsets and the efficiency are from n and k averaged over the three principal polarisations, whose permittivities are the eigenvalues of the complex tensor. The electronic permittivity is the mean of those eigenvalues in the static limit, and so needn't be the mean index squared. At 589 nm the three polarisations have indices of 0.49, 0.80 and 1.55, and coefficients 4πk/λ of 54, 40 and 1.7 per μm. The principal polarisations aren't all linear here, so their indices differ from those of linear ones, which give the birefringence. Where the polarisations differ much, a real film or powder can be far from their mean, depending on its grains' size and orientation. For the first polarisation, ε₁ is negative, and a flat face would reflect 78% of the light, so the coefficient says how fast light dies away inside the crystal, and not how much of a beam is absorbed. Strong transitions at lower photon energies push at least one polarisation's ε₁ near or below zero there. Local fields and those transitions' lifetimes would move and weaken that resonance, so the values at this wavelength are only rough.", "Sunlight (AM1.5G) offers 38.6 mA/cm² above the band gap of 1.23 eV, of which a film 500 nm thick on a mirror, with no reflection at its front, absorbs 32.1 by direct transitions. With only the radiative loss of a perfect absorber with that gap, a film's efficiency would be 27.5%. That is as uncertain as the absorption near the edge.", "At photon energies where a polarisation has a negative ε₁ and an ε₂ under 0.05, it reflects light and hardly absorbs it, so its k counts as zero in the absorption, the onsets and the efficiency.", "The shift exceeds the gap that it corrects, so the strength of the absorption near the edge is uncertain.", "The onsets share the error of HSE06's gap. In our one test on a compound with trivalent Cu, Ag or Au, the mixed-valent AgO, HSE06's gap was a few tenths of an eV narrower than the measured one. But that measurement is probably of its wider, direct gap, so the test may show no error. HSE06 often overstates other metals' gaps between d levels.", "The remaining notes are on the crystal's structure and ground state.", "At its size, the gap in r²SCAN+rVV10 is typically 20 to 40% too narrow, by our tests, and can be under half the real one."]}, "run_times": {"this_property": ["HSE06 single point with band energies (9 atoms, 63 k-points, bands at 8 k-points): 31 s on 16 vCPUs (Intel Xeon).", "r²SCAN+rVV10 single point with independent-particle optics (9 atoms, 128 k-points, 64-point k-mesh for the optics, 85 bands, k·p interpolation between the k-points): 87 s on 4 vCPUs (Intel Xeon).", "r²SCAN+rVV10 single point with independent-particle optics (9 atoms, 128 k-points, 1 k-point for the optics, 15 empty bands): 63 s on 4 vCPUs (Intel Xeon).", "Together these used 18 vCPU-minutes."]}}